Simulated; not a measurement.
{"formula": "LiTl2NpSe4", "space_group": "P2/m", "property": "effective masses", "method": {"name": "r²SCAN+rVV10 without spin–orbit coupling or phonons, as the bare bands' conductivity masses, averaged over each edge's carriers at 300 K", "program": "The DFT code and BoltzTraP2 26.3.1", "known_error": "We have no test on magnets or on f bands, whose masses depend strongly on the functional."}, "notes": ["A carrier's mass is the harmonic mean over directions.", "The distance to the next band is the least at one k-point, among the states within 0.1 eV of the edge.", "The moments are held in their order, which a real crystal may have lost at 300 K. Another order, even of nearly the same energy, can halve or double a heavy mass.", "In reality an actinide's 5f bands are much changed by spin–orbit coupling and by correlation, which are left out, so the figures for any edge that is made of them are only a rough guide.", "The remaining notes are on the crystal's structure and ground state.", "A partly filled 5f shell has several states in r²SCAN, and a calculation can end in one that is up to 0.1 eV per atom above the lowest, with another gap and another ranking of the magnetic orders.", "The ground state's moments on neptunium are the spins alone, without the orbital moments that spin–orbit coupling brings. The real moments on neptunium, and their order, may be quite different, or they may vanish.", "r²SCAN puts the filled 5f levels of neptunium too high and the empty ones too low, so the real gap may be much wider than r²SCAN's.", "The ground state's two gaps alone don't show whether spin–orbit coupling has inverted the bands.", "With spin–orbit coupling a gap in r²SCAN+rVV10 is usually too narrow, unless the bands are inverted, so it needn't be nearer the real one than the gap without.", "r²SCAN+rVV10 can choose the wrong magnetic order, or give one to a crystal that really has none."], "values": {"electron_mass_mₑ": 1.3, "electron_masses_by_direction_mₑ": {"at 19° from [10−1]": 0.8, "along b": 1.3, "at 10° from [101]": 4.1}, "electron_density_of_states_mass_mₑ": 1.3, "effective_density_of_conduction_states_at_300_K_per_cm3": 3.8e+19, "distance_to_the_next_conduction_band_of_its_spin_eV": 0.12, "hole_mass_mₑ": 2.4, "hole_masses_by_direction_mₑ": {"at 2° from the normal to the ab plane": 1.6, "along b": 2.1, "at 2° from a": 8.3}, "hole_density_of_states_mass_mₑ": 6.4, "effective_density_of_valence_states_at_300_K_per_cm3": 4.1e+20, "distance_to_the_next_valence_band_of_its_spin_eV": 0.0}, "structure": {"cell": {"a": 6.786, "b": 4.163, "c": 7.901, "beta": 106.55}, "sites": [["Li", "1a", 0, 0, 0], ["Tl", "1f", 0, 0.5, 0.5], ["Tl", "1g", 0.5, 0, 0.5], ["Np", "1e", 0.5, 0.5, 0], ["Se", "2m", 0.2663, 0, 0.7958], ["Se", "2n", 0.2506, 0.5, 0.2047]], "relaxed_in": "r²SCAN+rVV10", "starting_structure": "a calculated one from the Alexandria database"}, "ground_state": {"method": "r²SCAN+rVV10", "program": "dft", "energy_above_hull_meV_per_atom": 75, "magnetic_order": "antiferromagnetic"}, "notes_on_the_results": {"notes": ["The magnetic cell is twice as large as the crystal's primitive cell. That folds the bands, so the next band can be the same one, brought from another wavevector."]}, "run_times": {"this_property": ["r²SCAN+rVV10 single point with band energies, 7 runs (16 atoms, 100 k-points, spin-polarised): from 1.7 min (bands at 26 k-points) to 6.1 min (bands at 320 k-points) on 16 vCPUs, summing to 23 min.", "BoltzTraP2, band interpolation and Boltzmann transport (16 atoms, 18 bands, 555 irreducible k-points): 28 s on 4 vCPUs (AMD EPYC).", "Together these used 6.2 vCPU-hours."]}}